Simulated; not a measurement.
{"title": "Selective deposition: binding and first reactions of SiMe₃(NMe₂) [(dimethylamino)trimethylsilane] on Si(100)-(2×1), with one H on each dimer atom", "notation": "A star marks what is bound to the surface. Me is methyl and NMe₂ is dimethylamido.", "series": [{"series": "Selective deposition: SiMe₃(NMe₂) [(dimethylamino)trimethylsilane] on each surface", "what_changes": "the surface"}, {"series": "Selective deposition: each inhibitor on Si(100)-(2×1), with one H on each dimer atom", "what_changes": "the inhibitor"}], "method": {"slab": "The slab was cut from the bulk crystal, with 7 atomic layers and an H-capped back. The lowest 2 layers and their H are held. For this record DFT relaxed all but the 32 held atoms of the slab's 80 (Si₅₆H₂₄), in a periodic cell of 10.87 by 10.87 Å at 90° (1.18 nm²) that is 30 Å high.", "dft": "Plane-wave PAW DFT, with a cutoff of 510 eV (around which the plane waves fade out), a 2×2 mesh of k-points shifted from Γ by 0.5 and 0.5 of a step, Gaussian smearing of 0.01 eV and a dipole correction. Each gas is one molecule in a box, at the same cutoff. Structures were converged on r²SCAN+rVV10's own forces, to 0.03 eV/Å unless a doubt says otherwise, by our optimiser, in which a learned potential only chooses the next point. Each energy is then a single point with a search for lower electronic states, magnetic ones included. The values in HSE06-D3(BJ), optB88-vdW, rev-vdW-DF2 and ωB97M-V are such single points on r²SCAN+rVV10's structures, and not those methods' own minima or saddles.", "search_for_poses": "Poses of the whole molecule were proposed by the learned potential PET-MAD-S 1.6.0 and another learned potential, from 240 starts and by brief heating. DFT relaxed 6 of the lowest. The bound state is the lowest that stayed whole, of those and of the reactions' own starts, and a lower one may exist.", "search_for_reactions": "The sorts of reaction were chosen by rule, from the molecule's groups and the face's sites. Each was searched with the potential PET-MAD (PET-MAD-S 1.6, learned from r²SCAN without spin), with D3(BJ) added, from many docked starts at a few sites of each kind and from the lowest poses, by climbing from half-made bonds and by driving them. A second search with a learned potential proposed further paths. DFT followed the likeliest paths of the likeliest sorts, going by their tops and by how firmly their products are held. A product is its own path's, and a lower one may lie at another site. A saddle has a negative curvature in DFT, and was followed down on both sides. No barrier was searched for between the gas, the bound state and a path's own start. A lower path, or another reaction altogether, may exist.", "warnings": "The optimiser's points go through the program's interface for dynamics, which can warn of a trajectory's energy whenever the search jumps to an unrelated structure. A real change of electronic state at a given structure shows against its single point, and is then listed as a doubt.", "states": "All of these are r²SCAN+rVV10's, unless a key names another method. An atom's number is its place in the cell, and a bonded neighbour is any atom within about 1.3 times the sum of the covalent radii, which at a saddle can be a mere contact. Energies count from the surface before the step, with any arriving gas far away. An imaginary wavenumber is from DFT's curvature along a direction that the optimiser's model gave, so its size is a lower limit. Bader's charges are left out where their basins were doubtful, and on a slab with covalent bonds between like atoms, where their signs can mislead. Löwdin's are on another scale, and are too positive by the electrons that their orbitals miss, as their mean shows. A slab's gap and edges are those of the whole thin slab at its k-points, surface states and underside included, so they aren't the material's own. Those points omit Γ, so they can overstate even the slab's gap, and serve only to compare states. Where a molecule has no bound empty level, its LUMO is a state of its box. The dipole is the whole cell's, and is positive where its positive end is on top. Lists of vibrations hold the other atoms still, and so can give a smaller imaginary one. Positions are those of the molecule and the atoms that hold it, with the vacuum along +z."}, "known_errors": ["This method's transition states missed our check against measurements: r²SCAN+rVV10 put 18 of 19, mostly of small molecules on silicon and metals, lower against the gas than experiments do, and was off by 0.38 eV on average (76% of their mean size, or 3.7 decades in a rate at 250 °C), and rev-vdW-DF2 by 0.30 eV (59%). A second check judged r²SCAN+rVV10's mean errors by pass marks that we fixed beforehand. Its measurements are mostly of small molecules, and its desorptions mostly of weakly bound ones, near 200 K. The 55 free-energy barriers to desorption from metals were 22% off, mostly too high, which passes, but is no better than guessing one value for all (rev-vdW-DF2 was 30% off, mostly too low, and misses). Without Au and Ag r²SCAN+rVV10's error is 32%, which would miss. The 31 on bare oxides and graphite were 18% off, which passes (rev-vdW-DF2 was 29% off, and misses). The 20 prefactors of desorption were 1.5 decades off, mostly too high, which only just passes, but is no better than guessing one value for all. The 16 free-energy barriers to a first reaction on metals were 26% off, mostly too low, which misses (rev-vdW-DF2 was 26% off, mostly too low, and misses). The 14 free-energy barriers to a layer's decomposition on metals were 51% off, mostly too high, which misses, and is no better than guessing one value for all (rev-vdW-DF2 was 50% off, and misses). The worst was four times too high, in a perfect layer that left its fragments no free site, and 3 more layers gave no value. The 10 chances that a precursor reacts at a collision were 4.2 decades off, too high in 8, which misses, and is no better than guessing one value for all (rev-vdW-DF2 was 4.0 decades off, too high in 8, and misses). About half of those references are our estimates from the dose that saturates a face, whereas the calculation is for its best site. The 12 chances that H₂ or CH₄ reacts at a collision with a metal were 1.6 decades off, too high in 12, which passes (rev-vdW-DF2 was 1.0 decades off, too high in 10, and passes). The 43 full layers' densities were 27% off, which misses. On metals the outcome was right for 42 of 43 molecules that react on heating, and 18 of 27 that leave whole, which misses. Another 5 of its slowest cases hadn't ended. No rate was checked for a precursor of Mo, Ru or Hf, on a native oxide, or for any precursor on a layer.", "In r²SCAN+rVV10, 39 bound states moved by 0.02 eV on average (1% of the binding), and by 0.2 eV at most. The tops of 34 fastest reactions moved by 0.11 eV (11% of the barrier): four were lower by 0.1 to 0.5 eV, and three were higher, the worst by 0.8 and 1.2 eV. Once a slower reaction's top fell by 0.5 eV, which made it the fastest. Both searches share their potentials and their rules for sites, so they can miss the same path.", "Outside the rates, energies are electronic ones, extrapolated to no smearing, with no zero-point, thermal or entropy terms and no spin–orbit coupling. They hold for this slab and coverage, and the slab's size wasn't varied for this case.", "The face is one ideal slab, without steps, defects or impurities other than any that its description names, and it carries one such molecule in each cell.", "These are calculated steps on ideal slabs, and no forecast of whether or where a film grows, even where the methods agree. A rule that we built on such steps called 22 of 50 published cases of selective deposition rightly (44%), where always saying “no selectivity” gets 25.", "Our H-terminated Si(100) is taken to keep all its H, but a dimer's loss of H₂ costs only 2.2 eV on average in r²SCAN+rVV10. So a hot face has some bare dimers, whose reactions are left out, and can outweigh those that are given."], "doubts": ["This is the flat monohydride, whereas a wafer that was last cleaned in HF is rougher and richer in H."], "binding": {"value": {"quantity": "adsorption energy, which is negative where it binds. With its sign turned it's the barrier to desorption, if none lies in the way of adsorption", "eV": {"r²SCAN+rVV10": -0.45, "HSE06-D3(BJ)": -0.55, "optB88-vdW": -0.61, "rev-vdW-DF2": -0.45, "ωB97M-V": -0.53}, "agreement": "The slab's 5 methods with dispersion agree on the sign, and span 0.16 eV, or 36% of r²SCAN+rVV10's value."}, "relaxed_poses_above_the_lowest_in_r²SCAN+rVV10_eV": "0.00, 0.00, 0.00, 0.00, 0.01, 0.04. These are the relaxations' own energies, before any search for a lower magnetic state.", "held_by": "no bond or hydrogen bond, going by distances", "shortest_distances_Å": {"its N to the face's H": 2.29}, "states": {"the surface alone": {"bonded_neighbours_Å": {"H73": "Si49 1.49"}, "loewdin_charges_e": {"H73": -0.04, "mean of all atoms": 0.04}, "gap_eV": {"r²SCAN+rVV10": 1.69, "HSE06-D3(BJ)": 2.12}, "band_edges_from_the_vacuum_eV": {"r²SCAN+rVV10": {"highest_filled": -5.24, "lowest_empty": -3.56}, "HSE06-D3(BJ)": {"highest_filled": -5.49, "lowest_empty": -3.37}}, "dipole_e_Å": 0.04}, "the free molecule": {"bonded_neighbours_Å": {"Si81": "N95 1.73, C82 1.87, C86 1.87, C90 1.88", "N95": "C94 1.45, C96 1.45, Si81 1.73"}, "loewdin_charges_e": {"Si81": 1.33, "N95": -0.48, "mean of all atoms": 0.03}, "homo_lumo_gap_eV": {"r²SCAN+rVV10": 4.76, "HSE06-D3(BJ)": 5.12}}, "the bound molecule": {"bonded_neighbours_Å": {"H73": "Si49 1.49", "Si81": "N95 1.73, C82 1.87, C86 1.87, C90 1.87", "N95": "C96 1.44, C94 1.44, Si81 1.73"}, "loewdin_charges_e": {"H73": -0.05, "Si81": 1.32, "N95": -0.46, "mean of all atoms": 0.04}, "gap_eV": {"r²SCAN+rVV10": 1.63, "HSE06-D3(BJ)": 2.11}, "dipole_e_Å": 0.17}}, "vibrations": {"method": "r²SCAN+rVV10, harmonic, with imaginary wavenumbers written as negative", "moving_atoms": "C5H15NSi", "zero_point_energy_less_the_reactants_eV": 0.01, "wavenumbers_per_cm": [3100, 3100, 3095, 3094, 3093, 3093, 3090, 3089, 3014, 3013, 3009, 2968, 2962, 2911, 2901, 1512, 1490, 1472, 1465, 1462, 1457, 1454, 1449, 1443, 1439, 1437, 1432, 1312, 1272, 1264, 1264, 1203, 1158, 1114, 1088, 1013, 860, 847, 844, 763, 747, 682, 675, 670, 663, 577, 369, 335, 301, 245, 236, 232, 218, 198, 198, 177, 163, 145, 138, 78, 68, 49, 43, 42, 15, -7]}, "positions_Å": "Si49 3.23 4.93 14.92; H73 2.86 5.30 16.32; Si81 3.13 5.13 19.17; C82 2.72 3.35 18.77; H83 2.72 3.17 17.69; H84 3.47 2.69 19.21; H85 1.75 3.04 19.16; C86 4.90 5.51 18.68; H87 5.57 4.78 19.13; H88 5.23 6.50 19.01; H89 5.04 5.46 17.59; C90 2.97 5.37 21.02; H91 3.20 6.40 21.30; H92 3.65 4.71 21.57; H93 1.96 5.16 21.36; C94 0.71 5.81 17.92; N95 2.07 6.17 18.28; C96 2.41 7.51 17.87; H97 -0.02 6.50 18.36; H98 0.47 4.80 18.26; H99 0.57 5.83 16.83; H100 1.73 8.25 18.30; H101 2.35 7.61 16.77; H102 3.43 7.76 18.17"}, "reactions": [{"sort": "exchange of its NMe₂ with the face's Si–H", "equation": "Si–H* + SiMe₃(NMe₂) → Si–SiMe₃* + HNMe₂", "reacting_bonds": {"where_the_path's_search_began": "at a SiH bonded to three Si, with that group's own hydrogen", "bonds_to_form": ["H80–N95", "Si81–Si56"], "bonds_to_break": ["Si56–H80"], "bonds_free_to_break_or_stay": ["Si81–N95"]}, "outcome": "One saddle was found on the path.", "values": [{"quantity": "barrier, from the bound molecule to the highest saddle", "eV": {"r²SCAN+rVV10": 1.22, "HSE06-D3(BJ)": 1.08, "optB88-vdW": 1.23, "rev-vdW-DF2": 1.15, "ωB97M-V": 1.31}, "agreement": "The slab's 5 methods with dispersion span 0.23 eV, or 19% of r²SCAN+rVV10's value."}, {"quantity": "energy of the highest saddle, from the reactants apart", "eV": {"r²SCAN+rVV10": 0.77, "HSE06-D3(BJ)": 0.53, "optB88-vdW": 0.62, "rev-vdW-DF2": 0.7, "ωB97M-V": 0.78}, "agreement": "The slab's 5 methods with dispersion agree on the sign, and span 0.25 eV, or 32% of r²SCAN+rVV10's value."}, {"quantity": "reaction energy with all the products on the surface, from the reactants apart", "eV": {"r²SCAN+rVV10": -0.19, "HSE06-D3(BJ)": -0.49, "optB88-vdW": -0.37, "rev-vdW-DF2": -0.25, "ωB97M-V": -0.23}, "agreement": "The slab's 5 methods with dispersion agree on the sign, and span 0.30 eV, or 158% of r²SCAN+rVV10's value."}, {"quantity": "reaction energy with the by-product in the gas, from the reactants apart", "eV": {"r²SCAN+rVV10": 0.11, "HSE06-D3(BJ)": -0.16, "optB88-vdW": 0.01, "rev-vdW-DF2": 0.04, "ωB97M-V": 0.1}, "agreement": "The slab's 5 methods with dispersion disagree on the sign, and span 0.27 eV, or 245% of r²SCAN+rVV10's value."}, {"quantity": "desorption energy of the by-product, which includes the surface's relaxation afterwards, with no barrier searched for", "eV": {"r²SCAN+rVV10": 0.29, "HSE06-D3(BJ)": 0.33, "optB88-vdW": 0.38, "rev-vdW-DF2": 0.29, "ωB97M-V": 0.33}, "agreement": "The slab's 5 methods with dispersion agree on the sign, and span 0.09 eV, or 31% of r²SCAN+rVV10's value."}], "notes": ["HSE06-D3(BJ)'s values are less sure, since the program warned of the saddle (dispersion reference change)."], "states": [{"state": "the path's start", "is": "a minimum", "energy_eV": -0.43, "lengths_Å": {"H80–N95": 2.35, "Si81–Si56": 4.45, "Si56–H80": 1.49, "Si81–N95": 1.73}, "bonded_neighbours_Å": {"Si56": "H80 1.49, Si47 2.35, Si48 2.35, Si51 2.41", "H80": "Si56 1.49", "Si81": "N95 1.73, C86 1.87, C90 1.87, C82 1.87", "N95": "C96 1.44, C94 1.44, Si81 1.73"}, "loewdin_charges_e": {"Si56": 0.13, "H80": -0.05, "Si81": 1.31, "N95": -0.47, "mean of all atoms": 0.04}, "gap_eV": {"r²SCAN+rVV10": 1.6, "HSE06-D3(BJ)": 2.12}, "dipole_e_Å": 0.16}, {"state": "the saddle", "is": "a saddle", "energy_eV": 0.77, "lengths_Å": {"H80–N95": 1.02, "Si81–Si56": 2.81, "Si56–H80": 2.41, "Si81–N95": 2.06}, "angles_deg": {"Si56–H80–N95": 123, "Si81–N95–H80": 101, "H80–Si56–Si81": 56, "N95–Si81–Si56": 77}, "imaginary_wavenumber_per_cm": 51, "bonded_neighbours_Å": {"Si56": "Si47 2.37, Si48 2.38, Si51 2.44, Si81 2.81", "H80": "N95 1.02", "Si81": "C86 1.87, C90 1.89, C82 1.92, N95 2.06, Si56 2.81", "N95": "H80 1.02, C94 1.48, C96 1.48, Si81 2.06"}, "loewdin_charges_e": {"Si56": -0.21, "H80": 0.31, "Si81": 1.09, "N95": -0.28, "mean of all atoms": 0.04}, "gap_eV": {"r²SCAN+rVV10": 1.67, "HSE06-D3(BJ)": 2.1}, "dipole_e_Å": 0.8}, {"state": "the path's end", "is": "a minimum", "energy_eV": -0.19, "lengths_Å": {"H80–N95": 1.01, "Si81–Si56": 2.38, "Si56–H80": 4.2, "Si81–N95": 4.16}, "bonded_neighbours_Å": {"Si56": "Si47 2.36, Si48 2.37, Si81 2.38, Si51 2.42", "H80": "N95 1.01", "Si81": "C82 1.87, C86 1.87, C90 1.88, Si56 2.38", "N95": "H80 1.01, C96 1.45, C94 1.45"}, "loewdin_charges_e": {"Si56": -0.04, "H80": 0.29, "Si81": 0.98, "N95": -0.39, "mean of all atoms": 0.04}, "gap_eV": {"r²SCAN+rVV10": 1.68, "HSE06-D3(BJ)": 2.11}, "dipole_e_Å": 0.25}, {"state": "the surface after the step", "is": "a minimum", "lengths_Å": {"Si81–Si56": 2.37}, "bonded_neighbours_Å": {"Si56": "Si47 2.36, Si48 2.37, Si81 2.37, Si51 2.42", "Si81": "C86 1.87, C82 1.87, C90 1.88, Si56 2.37"}, "loewdin_charges_e": {"Si56": -0.04, "Si81": 0.98, "mean of all atoms": 0.04}, "gap_eV": {"r²SCAN+rVV10": 1.68, "HSE06-D3(BJ)": 2.11}, "band_edges_from_the_vacuum_eV": {"r²SCAN+rVV10": {"highest_filled": -4.93, "lowest_empty": -3.25}, "HSE06-D3(BJ)": {"highest_filled": -5.19, "lowest_empty": -3.07}}, "dipole_e_Å": 0.24}, {"state": "the leaving gas", "is": "a molecule of C₂H₇N", "lengths_Å": {"H80–N95": 1.01}, "bonded_neighbours_Å": {"H80": "N95 1.01", "N95": "H80 1.01, C94 1.45, C96 1.45"}, "loewdin_charges_e": {"H80": 0.31, "N95": -0.41, "mean of all atoms": 0.04}, "homo_lumo_gap_eV": {"r²SCAN+rVV10": 5.15, "HSE06-D3(BJ)": 5.61}}], "vibrations_at_its_top": {"method": "r²SCAN+rVV10, harmonic, with imaginary wavenumbers written as negative", "moving_atoms": "C5H16NSi2", "zero_point_energy_less_the_reactants_eV": 0.18, "wavenumbers_per_cm": [3319, 3149, 3142, 3115, 3112, 3103, 3100, 3095, 3092, 3083, 3078, 3030, 3027, 3014, 3010, 2992, 1502, 1498, 1492, 1482, 1467, 1461, 1447, 1438, 1435, 1434, 1429, 1425, 1419, 1275, 1268, 1263, 1248, 1230, 1129, 1064, 1039, 1021, 884, 859, 835, 829, 772, 755, 683, 670, 630, 608, 458, 426, 356, 339, 326, 305, 295, 268, 255, 238, 234, 229, 204, 191, 181, 162, 139, 120, 83, 71, 61, 38, 25, -86]}, "positions_Å": {"the saddle": "Si47 -1.24 1.30 13.76; Si48 1.40 3.95 13.75; Si51 2.16 0.56 14.91; Si56 0.43 2.27 15.13; H80 1.81 2.19 17.10; Si81 -0.33 3.32 17.62; C82 -0.72 3.36 19.49; H83 0.10 3.62 20.16; H84 -1.49 4.13 19.63; H85 -1.16 2.43 19.85; C86 0.08 5.11 17.23; H87 -0.76 5.71 17.60; H88 0.19 5.32 16.16; H89 0.98 5.46 17.73; C90 -2.08 2.84 17.08; H91 -2.25 1.77 17.22; H92 -2.27 3.07 16.03; H93 -2.82 3.38 17.69; C94 1.19 1.05 18.65; N95 1.45 2.37 18.04; C96 2.48 3.12 18.79; H97 0.80 1.19 19.65; H98 2.11 0.46 18.69; H99 0.46 0.51 18.04; H100 2.70 4.04 18.25; H101 3.39 2.53 18.86; H102 2.12 3.35 19.79", "the surface after the step": "Si47 -1.27 1.28 13.73; Si48 1.42 3.99 13.75; Si51 2.20 0.52 14.95; Si56 0.48 2.22 15.02; Si81 -0.28 2.77 17.20; C82 0.36 1.48 18.40; H83 1.45 1.48 18.44; H84 -0.02 1.68 19.40; H85 0.04 0.48 18.11; C86 0.32 4.47 17.70; H87 -0.13 4.75 18.66; H88 0.03 5.23 16.97; H89 1.40 4.50 17.81; C90 -2.16 2.76 17.22; H91 -2.55 1.74 17.24; H92 -2.59 3.26 16.35; H93 -2.52 3.28 18.11"}}, {"sort": "a swap of its NMe₂ for the hydrogen of the face's Si–H", "equation": "Si–H* + SiMe₃(NMe₂) → Si–NMe₂* + SiHMe₃", "reacting_bonds": {"where_the_path's_search_began": "at a SiH bonded to three Si", "bonds_to_form": ["Si55–N95", "Si81–H79"], "bonds_to_break": ["Si55–H79"], "bonds_free_to_break_or_stay": ["Si81–N95"]}, "outcome": "One saddle was found on the path.", "values": [{"quantity": "barrier, from the bound molecule to the highest saddle", "eV": {"r²SCAN+rVV10": 1.36, "HSE06-D3(BJ)": 1.32, "optB88-vdW": 1.42, "rev-vdW-DF2": 1.34, "ωB97M-V": 1.43}, "agreement": "The slab's 5 methods with dispersion span 0.11 eV, or 8% of r²SCAN+rVV10's value."}, {"quantity": "energy of the highest saddle, from the reactants apart", "eV": {"r²SCAN+rVV10": 0.92, "HSE06-D3(BJ)": 0.77, "optB88-vdW": 0.81, "rev-vdW-DF2": 0.89, "ωB97M-V": 0.91}, "agreement": "The slab's 5 methods with dispersion agree on the sign, and span 0.15 eV, or 16% of r²SCAN+rVV10's value."}, {"quantity": "reaction energy with all the products on the surface, from the reactants apart", "eV": {"r²SCAN+rVV10": -0.27, "HSE06-D3(BJ)": -0.43, "optB88-vdW": -0.48, "rev-vdW-DF2": -0.32, "ωB97M-V": -0.37}, "agreement": "The slab's 5 methods with dispersion agree on the sign, and span 0.21 eV, or 78% of r²SCAN+rVV10's value."}, {"quantity": "reaction energy with the by-product in the gas, from the reactants apart", "eV": {"r²SCAN+rVV10": -0.03, "HSE06-D3(BJ)": -0.1, "optB88-vdW": -0.11, "rev-vdW-DF2": -0.07, "ωB97M-V": -0.06}, "agreement": "The slab's 5 methods with dispersion agree on the sign, and span 0.08 eV."}, {"quantity": "desorption energy of the by-product, which includes the surface's relaxation afterwards, with no barrier searched for", "eV": {"r²SCAN+rVV10": 0.25, "HSE06-D3(BJ)": 0.34, "optB88-vdW": 0.37, "rev-vdW-DF2": 0.25, "ωB97M-V": 0.32}, "agreement": "The slab's 5 methods with dispersion agree on the sign, and span 0.12 eV, or 48% of r²SCAN+rVV10's value."}], "states": [{"state": "the saddle", "is": "a saddle", "energy_eV": 0.92, "lengths_Å": {"Si55–N95": 1.93, "Si81–H79": 1.77, "Si55–H79": 1.72, "Si81–N95": 2.0}, "angles_deg": {"H79–Si55–N95": 72, "Si81–N95–Si55": 94, "Si55–H79–Si81": 111, "N95–Si81–H79": 69}, "imaginary_wavenumber_per_cm": 101, "bonded_neighbours_Å": {"Si55": "H79 1.72, N95 1.93, Si42 2.38, Si54 2.44, Si47 2.46", "H79": "Si55 1.72, Si81 1.77", "Si81": "H79 1.77, C86 1.88, C90 1.89, C82 1.90, N95 2.00", "N95": "C96 1.47, C94 1.48, Si55 1.93, Si81 2.00"}, "loewdin_charges_e": {"Si55": 0.4, "H79": -0.18, "Si81": 1.18, "N95": -0.38, "mean of all atoms": 0.04}, "gap_eV": {"r²SCAN+rVV10": 1.62, "HSE06-D3(BJ)": 2.04}, "dipole_e_Å": 0.35}, {"state": "the path's end", "is": "a minimum", "energy_eV": -0.27, "lengths_Å": {"Si55–N95": 1.73, "Si81–H79": 1.49, "Si55–H79": 3.65, "Si81–N95": 4.05}, "bonded_neighbours_Å": {"Si55": "N95 1.73, Si42 2.36, Si47 2.38, Si54 2.42", "H79": "Si81 1.49", "Si81": "H79 1.49, C86 1.87, C82 1.87, C90 1.87", "N95": "C94 1.45, C96 1.45, Si55 1.73"}, "loewdin_charges_e": {"Si55": 0.5, "H79": -0.14, "Si81": 1.07, "N95": -0.43, "mean of all atoms": 0.04}, "gap_eV": {"r²SCAN+rVV10": 1.58, "HSE06-D3(BJ)": 2.04}, "dipole_e_Å": 0.32}, {"state": "the surface after the step", "is": "a minimum", "lengths_Å": {"Si55–N95": 1.73}, "bonded_neighbours_Å": {"Si55": "N95 1.73, Si42 2.36, Si47 2.39, Si54 2.41", "N95": "C94 1.45, C96 1.45, Si55 1.73"}, "loewdin_charges_e": {"Si55": 0.5, "N95": -0.44, "mean of all atoms": 0.04}, "gap_eV": {"r²SCAN+rVV10": 1.59, "HSE06-D3(BJ)": 2.05}, "band_edges_from_the_vacuum_eV": {"r²SCAN+rVV10": {"highest_filled": -4.87, "lowest_empty": -3.28}, "HSE06-D3(BJ)": {"highest_filled": -5.16, "lowest_empty": -3.11}}, "dipole_e_Å": 0.23}]}, {"sort": "scission of its Si–NMe₂ bond", "equation": "SiMe₃(NMe₂) → SiMe₃* + NMe₂*, opening one of the face's Si–Si bonds", "reacting_bonds": {"where_the_path's_search_began": "with the molecule's Si brought to a SiH bonded to three Si, and its N to a SiH bonded to three Si, across the bond between those", "bonds_to_form": ["Si81–Si49", "N95–Si52"], "bonds_to_break": ["Si81–N95", "Si49–Si52"]}, "outcome": "One saddle was found on the path.", "values": [{"quantity": "barrier, from the bound molecule to the highest saddle", "eV": {"r²SCAN+rVV10": 2.03, "HSE06-D3(BJ)": 2.03, "optB88-vdW": 1.95, "rev-vdW-DF2": 1.93, "ωB97M-V": 2.02}, "agreement": "The slab's 5 methods with dispersion span 0.10 eV, or 5% of r²SCAN+rVV10's value."}, {"quantity": "energy of the highest saddle, from the reactants apart", "eV": {"r²SCAN+rVV10": 1.59, "HSE06-D3(BJ)": 1.48, "optB88-vdW": 1.34, "rev-vdW-DF2": 1.48, "ωB97M-V": 1.49}, "agreement": "The slab's 5 methods with dispersion agree on the sign, and span 0.25 eV, or 16% of r²SCAN+rVV10's value."}, {"quantity": "reaction energy with all the products on the surface, from the reactants apart", "eV": {"r²SCAN+rVV10": 0.04, "HSE06-D3(BJ)": -0.19, "optB88-vdW": -0.21, "rev-vdW-DF2": -0.01, "ωB97M-V": -0.12}, "agreement": "The slab's 5 methods with dispersion disagree on the sign, and span 0.25 eV, about a value near zero."}], "states": [{"state": "the saddle", "is": "a saddle", "energy_eV": 1.59, "lengths_Å": {"Si81–Si49": 2.64, "N95–Si52": 1.85, "Si81–N95": 2.3, "Si49–Si52": 3.63}, "angles_deg": {"N95–Si81–Si49": 92, "Si52–Si49–Si81": 70, "Si81–N95–Si52": 124, "Si49–Si52–N95": 73}, "imaginary_wavenumber_per_cm": 118, "bonded_neighbours_Å": {"Si49": "H73 1.51, Si41 2.37, Si48 2.37, Si81 2.64", "Si52": "H76 1.50, N95 1.85, Si44 2.35, Si43 2.36", "Si81": "C82 1.89, C90 1.92, C86 1.92, N95 2.30, Si49 2.64", "N95": "C96 1.49, C94 1.49, Si52 1.85, Si81 2.30"}, "loewdin_charges_e": {"Si49": -0.05, "Si52": 0.51, "Si81": 1.01, "N95": -0.38, "mean of all atoms": 0.04}, "gap_eV": {"r²SCAN+rVV10": 1.7, "HSE06-D3(BJ)": 2.13}, "dipole_e_Å": 0.41}, {"state": "the path's end", "is": "a minimum", "energy_eV": 0.04, "lengths_Å": {"Si81–Si49": 2.37, "N95–Si52": 1.73, "Si81–N95": 4.17, "Si49–Si52": 4.59}, "bonded_neighbours_Å": {"Si49": "H73 1.51, Si41 2.35, Si48 2.37, Si81 2.37", "Si52": "H76 1.50, N95 1.73, Si43 2.35, Si44 2.36", "Si81": "C86 1.87, C82 1.88, C90 1.88, Si49 2.37", "N95": "C96 1.45, C94 1.46, Si52 1.73"}, "loewdin_charges_e": {"Si49": 0.04, "Si52": 0.6, "Si81": 0.97, "N95": -0.45, "mean of all atoms": 0.04}, "gap_eV": {"r²SCAN+rVV10": 1.71, "HSE06-D3(BJ)": 2.15}, "dipole_e_Å": 0.39}]}], "rates": {"about": "Rates are by transition-state theory, from each named method's energies on r²SCAN+rVV10's structures, with a value for each temperature. The spread is the range of the methods' logarithms. rev-vdW-DF2 and optB88-vdW are close kin, so their agreement shows little. Gases are ideal, with their translation, rigid rotation, symmetry number and spin. Calculated vibrations are r²SCAN+rVV10's harmonic ones, of the whole molecule and of the surface's light atoms that it engages. A small imaginary one counts as real, and any under 50 cm⁻¹ is raised to that. Estimated vibrations come from a rule of ours, which turns a gas's rigid motions into soft vibrations and is fitted to calculated ones, so their prefactors are only typical ones. On 919 calculated states, most of them outside that fit, it misses the free energy's thermal part by 12% on average (about 13-fold in a rate at 280 °C), and by far more with bulky ligands, so it's shifted to match a like calculated state where there is one. Every site is taken to cover 0.2 nm², to match the calculated one, to ignore its neighbours and to trap each molecule that strikes it while it's empty. Desorption follows from that by detailed balance. “At once” marks a constant over kT/h, about 10¹³ s⁻¹, where this theory fails and no spread is given. A reaction's rate is how fast an unreacted site is converted for good, if that were its only reaction. A product can fall back until its by-product leaves, or until a further step uses it up, which is assumed to take a second. Only the time that a site spends unreacted is counted, so a rate can exceed that step's. The rate includes the wait for a molecule, so it can't exceed the collisions, and methods that all reach that limit may still differ on the barrier. Tunnelling, other conformers and a weakly bound molecule's free gliding are left out, so the spread isn't the whole error. These are single steps on an ideal face, and not rates of growth.", "celsius": [150, 250, 350, 450], "gas_pressure_Pa": 10, "log10_collisions_with_a_site_per_second": [4.4, 4.3, 4.3, 4.3], "the_whole_molecule": {"vibrations": "calculated", "entropy_of_adsorption_J_per_mol_K_at_250_C_and_1_bar": -169, "desorption": {"log10_rate_constant_per_second": {"r²SCAN+rVV10": [12.8, "at once", "at once", "at once"], "rev-vdW-DF2": [12.8, "at once", "at once", "at once"], "optB88-vdW": [10.9, 12.0, 12.8, "at once"], "HSE06-D3(BJ)": [11.6, 12.6, "at once", "at once"], "ωB97M-V": [11.9, 12.8, "at once", "at once"], "spread": [1.9, null, null, null]}}, "log10_share_of_sites_taken_if_it_did_not_react": {"r²SCAN+rVV10": [-8.4, -9.3, -9.8, -10.2], "rev-vdW-DF2": [-8.4, -9.2, -9.8, -10.2], "optB88-vdW": [-6.5, -7.7, -8.5, -9.1], "HSE06-D3(BJ)": [-7.2, -8.3, -9.0, -9.5], "ωB97M-V": [-7.5, -8.5, -9.2, -9.7], "spread": [1.9, 1.6, 1.3, 1.1]}}, "reactions": [{"equation": "Si–H* + SiMe₃(NMe₂) → Si–SiMe₃* + HNMe₂", "vibrations": "calculated", "over_its_transition_state_from_the_bound_molecule": {"log10_prefactor_per_second_at_250_C": 11.1, "arrhenius_activation_energy_eV_at_250_C": {"r²SCAN+rVV10": 1.36, "rev-vdW-DF2": 1.29, "optB88-vdW": 1.38, "HSE06-D3(BJ)": 1.22, "ωB97M-V": 1.45}, "log10_rate_constant_per_second": {"r²SCAN+rVV10": [-5.2, -2.1, 0.0, 1.5], "rev-vdW-DF2": [-4.3, -1.4, 0.6, 2.0], "optB88-vdW": [-5.4, -2.2, -0.1, 1.4], "HSE06-D3(BJ)": [-3.5, -0.7, 1.2, 2.5], "ωB97M-V": [-6.2, -2.9, -0.7, 0.9], "spread": [2.7, 2.2, 1.9, 1.6]}}, "log10_reverse_rate_constant_per_second": {"r²SCAN+rVV10": [-1.8, 0.5, 2.0, 3.1], "rev-vdW-DF2": [-1.5, 0.7, 2.2, 3.2], "optB88-vdW": [-2.2, 0.2, 1.7, 2.9], "HSE06-D3(BJ)": [-2.4, 0.0, 1.6, 2.7], "ωB97M-V": [-2.3, 0.0, 1.6, 2.8], "spread": [0.9, 0.7, 0.6, 0.5]}, "desorption_of_its_by_product": {"log10_rate_constant_per_second": {"r²SCAN+rVV10": ["at once", "at once", "at once", "at once"], "rev-vdW-DF2": ["at once", "at once", "at once", "at once"], "optB88-vdW": [12.1, 12.7, "at once", "at once"], "HSE06-D3(BJ)": [12.7, "at once", "at once", "at once"], "ωB97M-V": [12.6, "at once", "at once", "at once"]}}, "log10_chance_that_a_colliding_molecule_reacts_before_it_leaves": {"r²SCAN+rVV10": [-18.0, -15.7, -14.1, -12.9], "rev-vdW-DF2": [-17.1, -15.0, -13.5, -12.4], "optB88-vdW": [-16.2, -14.3, -12.9, -11.9], "HSE06-D3(BJ)": [-15.1, -13.4, -12.2, -11.3], "ωB97M-V": [-18.1, -15.8, -14.2, -13.0], "spread": [3.0, 2.4, 2.0, 1.7]}, "log10_rate_per_site_per_second_if_it_were_the_only_reaction": {"r²SCAN+rVV10": [-13.6, -11.4, -9.8, -8.7], "rev-vdW-DF2": [-12.7, -10.6, -9.2, -8.2], "optB88-vdW": [-11.9, -9.9, -8.6, -7.7], "HSE06-D3(BJ)": [-10.7, -9.0, -7.9, -7.0], "ωB97M-V": [-13.7, -11.4, -9.9, -8.7], "spread": [3.0, 2.4, 2.0, 1.7]}}, {"equation": "Si–H* + SiMe₃(NMe₂) → Si–NMe₂* + SiHMe₃", "vibrations": "calculated and estimated", "over_its_transition_state_from_the_bound_molecule": {"log10_prefactor_per_second_at_250_C": 9.9, "log10_rate_constant_per_second": {"r²SCAN+rVV10": [-6.4, -3.3, -1.1, 0.4], "rev-vdW-DF2": [-6.1, -3.0, -1.0, 0.5], "optB88-vdW": [-7.1, -3.8, -1.6, 0.0], "HSE06-D3(BJ)": [-5.9, -2.9, -0.8, 0.7], "ωB97M-V": [-7.2, -3.9, -1.7, -0.1], "spread": [1.3, 1.0, 0.9, 0.8]}}, "log10_rate_per_site_per_second_if_it_were_the_only_reaction": {"r²SCAN+rVV10": [-14.8, -12.6, -11.0, -9.8], "rev-vdW-DF2": [-14.5, -12.3, -10.8, -9.6], "optB88-vdW": [-13.5, -11.5, -10.1, -9.1], "HSE06-D3(BJ)": [-13.1, -11.2, -9.8, -8.9], "ωB97M-V": [-14.7, -12.5, -10.9, -9.8], "spread": [1.7, 1.4, 1.2, 0.9]}}, {"equation": "SiMe₃(NMe₂) → SiMe₃* + NMe₂*, opening one of the face's Si–Si bonds", "note": "By r²SCAN+rVV10 at 450 °C its product mostly falls back, so its rate rests on the assumed further step, and would be higher if that is quicker.", "vibrations": "calculated and estimated", "over_its_transition_state_from_the_bound_molecule": {"log10_prefactor_per_second_at_250_C": 11.1, "log10_rate_constant_per_second": {"r²SCAN+rVV10": [-14.9, -9.9, -6.6, -4.1], "rev-vdW-DF2": [-13.7, -9.0, -5.7, -3.4], "optB88-vdW": [-13.9, -9.1, -5.9, -3.5], "HSE06-D3(BJ)": [-14.8, -9.9, -6.5, -4.1], "ωB97M-V": [-14.7, -9.8, -6.4, -4.0], "spread": [1.2, 0.9, 0.9, 0.7]}}, "log10_rate_per_site_per_second_if_it_were_the_only_reaction": {"r²SCAN+rVV10": [-23.3, -19.2, -16.8, -16.3], "rev-vdW-DF2": [-22.1, -18.2, -16.3, -16.0], "optB88-vdW": [-20.4, -16.8, -14.8, -14.6], "HSE06-D3(BJ)": [-22.0, -18.2, -15.6, -14.7], "ωB97M-V": [-22.2, -18.3, -15.8, -15.3], "spread": [2.9, 2.4, 2.0, 1.7]}}]}, "run_times": ["placing of the adsorbate's starts, by geometry alone: 3 s on 4 vCPUs (AMD EPYC).", "relaxations with a learned potential, and not DFT, 2 runs (102 atoms): 2 to 44 s each on one shared H100.", "anneals by molecular dynamics, and relaxations with a learned potential, and not DFT, 4 runs (88 to 102 atoms): 38 to 68 s each on one shared H100.", "search for poses with the learned potential PET-MAD-S 1.6.0 and D3 (102 atoms): 1,518 s on 16 vCPUs (AMD EPYC).", "r²SCAN+rVV10 relaxation, with the learned potential PET-MAD choosing the steps, 16 runs (80 to 102 atoms): 30 to 69 s each on 16 vCPUs (AMD EPYC, Intel Xeon).", "r²SCAN+rVV10 single point, with a search for lower electronic states, 20 runs (80 to 102 atoms): 45 to 129 s each on 16 vCPUs (AMD EPYC, Intel Xeon).", "r²SCAN+rVV10 relaxation of a molecule in the DFT code, with the learned potential PET-MAD choosing the steps, 3 runs (10 to 22 atoms): 17 to 38 s each on 8 vCPUs (AMD EPYC).", "r²SCAN+rVV10 single point of a molecule in the DFT code, with a search for lower electronic states, 3 runs (10 to 22 atoms): 19 to 50 s each on 8 vCPUs (AMD EPYC, Intel Xeon).", "search for the step's paths with the learned potential PET-MAD and D3(BJ), 3 runs (102 atoms): 1,751 to 3,962 s each on 16 vCPUs (AMD EPYC, Intel Xeon).", "first guesses at the step's saddles with the learned potential PET-MAD and D3(BJ), 3 runs (102 atoms): 260 to 363 s each on 16 vCPUs (AMD EPYC).", "searches for saddles and their ends with a learned potential, and not DFT, 9 runs (102 atoms): 12 to 351 s each on one shared H100.", "turning groups about their bonds, with no energies, 3 runs: 2 s each on 4 vCPUs (AMD EPYC).", "checks of the proposed structures with the learned potential PET-MAD and D3(BJ), 3 runs (102 atoms): 62 to 245 s each on 8 vCPUs (AMD EPYC).", "r²SCAN+rVV10 search for saddles and their ends in the DFT code, with the learned potential PET-MAD choosing the steps, 3 runs (102 atoms): 658 to 1,856 s each on 16 vCPUs (AMD EPYC, Intel Xeon).", "rev-vdW-DF2 single point of a molecule in the DFT code, with a search for lower electronic states, 3 runs (10 to 22 atoms): 14 to 27 s each on 8 vCPUs (AMD EPYC).", "optB88-vdW single point of a molecule in the DFT code, with a search for lower electronic states, 3 runs (10 to 22 atoms): 15 to 24 s each on 8 vCPUs (AMD EPYC).", "HSE06-D3(BJ) single point of a molecule in the DFT code, with a search for lower electronic states (22 atoms): 15 s on one H200.", "ωB97M-V single point of a molecule in the DFT code, with a search for lower electronic states (22 atoms): 21 s on one H200.", "HSE06-D3(BJ) single point of a molecule in the DFT code, with a search for lower electronic states, 2 runs (10 to 14 atoms): 19 to 24 s each on 8 vCPUs (AMD EPYC).", "ωB97M-V single point of a molecule in the DFT code, with a search for lower electronic states, 2 runs (10 to 14 atoms): 44 to 60 s each on 8 vCPUs (AMD EPYC).", "rev-vdW-DF2 single point, with a search for lower electronic states, 2 runs (80 to 102 atoms): 31 to 50 s each on 16 vCPUs (AMD EPYC).", "optB88-vdW single point, with a search for lower electronic states, 2 runs (80 to 102 atoms): 44 to 46 s each on 16 vCPUs (AMD EPYC).", "HSE06-D3(BJ) single point, with a search for lower electronic states, 2 runs (80 to 102 atoms): 17 to 26 s each on one H200.", "ωB97M-V single point, with a search for lower electronic states, 2 runs (80 to 102 atoms): 40 to 43 s each on one H200.", "rev-vdW-DF2 single points on 4 structures in the DFT code, with a search for lower electronic states, 2 runs (102 atoms): 166 to 187 s each on 16 vCPUs (AMD EPYC).", "optB88-vdW single points on 4 structures in the DFT code, with a search for lower electronic states, 2 runs (102 atoms): 160 to 255 s each on 16 vCPUs (AMD EPYC, Intel Xeon).", "HSE06-D3(BJ) single points on 4 structures in the DFT code, with a search for lower electronic states, 2 runs (102 atoms): 69 to 94 s each on one H200.", "ωB97M-V single points on 4 structures in the DFT code, with a search for lower electronic states, 2 runs (102 atoms): 144 to 153 s each on one H200.", "rev-vdW-DF2 single points on 3 structures in the DFT code, with a search for lower electronic states (102 atoms): 323 s on 16 vCPUs (Intel Xeon).", "optB88-vdW single points on 3 structures in the DFT code, with a search for lower electronic states (102 atoms): 142 s on 16 vCPUs (AMD EPYC).", "HSE06-D3(BJ) single points on 3 structures in the DFT code, with a search for lower electronic states (102 atoms): 49 s on one H200.", "ωB97M-V single points on 3 structures in the DFT code, with a search for lower electronic states (102 atoms): 122 s on one H200.", "r²SCAN+rVV10 force constants by finite differences in the DFT code, 11 runs (80 to 102 atoms): 92 to 761 s each on 16 vCPUs (AMD EPYC).", "r²SCAN+rVV10 force constants by finite differences in the DFT code, 2 runs (10 to 22 atoms): 187 to 1,002 s each on 8 vCPUs (AMD EPYC)."]}